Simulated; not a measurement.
{"formula": "SrEuCdO2Cl2", "space_group": "Cm", "property": "relaxed structure and formation energy", "method": {"name": "r²SCAN", "program": "dft", "known_error": "On oxides and halides in our tests, it missed measured formation enthalpies by 0.07 eV per atom and volumes by 1% on average. Its competing phases and elements may have used any of our builds. Put on one zero, their energies agreed within 0.13 meV per atom in nine of ten, but about one magnetic run in fifty ended in another state."}, "notes": ["The hull is built from a list of measured and predicted phases of these elements, in the same method. Most of those were relaxed by a learned potential and then loosely by DFT, which in a few left the potential's cell as it was.", "A label such as O1 counts that element's sites, in the structure's order.", "Our list of phases has no other structure of this formula, so none was compared.", "r²SCAN can make the volume of a compound of divalent Eu 5% too small.", "Going by its formulas, the lowest mixture of competing phases holds more trivalent Eu than the crystal does. r²SCAN binds that ion too weakly, and so puts the crystal too low against that mixture, by up to about 40 meV per atom.", "r²SCAN can choose the wrong magnetic order in a metal."], "caution": "Some of these results are doubtful; see the notes after them.", "structure": {"cell": {"a": 12.212, "b": 3.916, "c": 7.379, "beta": 121.92}, "sites": [["Sr", "2a", 0, 0, 0], ["Eu", "2a", 0.3923, 0, 0.5064], ["Cd", "2a", 0.195, 0, 0.7488], ["O", "2a", 0.0098, 0, 0.6776], ["O", "2a", 0.3792, 0, 0.8161], ["Cl", "2a", 0.6166, 0, 0.3893], ["Cl", "2a", 0.7699, 0, 0.1097]], "relaxed_in": "r²SCAN", "before_relaxation": {"source": "a calculated one from the Open Quantum Materials Database", "space_group": "Cm", "cell": {"a": 12.175, "b": 3.878, "c": 7.37, "beta": 122.19}, "sites": [["Sr", "2a", 0, 0, 0], ["Eu", "2a", 0.3853, 0, 0.5085], ["Cd", "2a", 0.1885, 0, 0.7446], ["O", "2a", 0.0004, 0, 0.6685], ["O", "2a", 0.3756, 0, 0.8148], ["Cl", "2a", 0.616, 0, 0.3931], ["Cl", "2a", 0.7634, 0, 0.1127]]}}, "values": {"formation_energy_eV_per_atom": -2.421, "energy_above_hull_meV_per_atom": 133, "cohesive_energy_eV_per_atom": 4.32, "band_gap_eV": 0.0, "states_at_fermi_level_per_eV_per_atom": 0.15, "unenhanced_sommerfeld_coefficient_mJ_per_K2_per_mol_of_atoms": 0.36, "density_g_per_cm3": 5.04, "volume_Å3_per_atom": 21.39, "magnetic_order": "ferromagnetic", "kind_of_order_is_decided_in_this_method": false, "net_moment_μB_per_formula_unit": 6.99, "dimensions_of_bonding": 3, "is_polar": true, "nearest_neighbours_Å": {"Cd–O": 2.03, "Eu–O": 2.36, "Sr–O": 2.39, "Cd–Cl": 3.02}, "neighbours": {"Sr": "3 O (2 at 2.39 and 1 at 2.44 Å) and 5 Cl (2 at 3.13, 1 at 3.31 and 2 at 3.54 Å)", "Eu": "3 O (2 at 2.36 and 1 at 2.37 Å) and 5 Cl (2 at 3.16, 1 at 3.28 and 2 at 3.58 Å)", "Cd": "2 O at 2.03 Å (179° apart) and 4 Cl (2 at 3.02 and 2 at 3.03 Å) [CdO₂Cl₄ octahedron, uneven bonds, angles 80 to 99°]", "O1": "1 Cd at 2.03 Å, 2 Eu at 2.36 Å and 1 Sr at 2.44 Å", "O2": "1 Cd at 2.03 Å, 1 Eu at 2.37 Å and 2 Sr at 2.39 Å", "Cl1": "2 Cd at 3.02 Å, 2 Sr at 3.13 Å and 3 Eu (1 at 3.28 and 2 at 3.58 Å)", "Cl2": "2 Cd at 3.03 Å, 2 Eu at 3.16 Å and 3 Sr (1 at 3.31 and 2 at 3.54 Å)"}, "shortest_distances_of_other_pairs_Å": {"Eu–Cd": 3.68, "Sr–Eu": 3.71, "Sr–Cd": 3.71, "Sr–Sr": 3.92, "Eu–Eu": 3.92, "Cd–Cd": 3.92}, "lowest_mixture_of_other_formulas": [{"formula": "Sr4OCl6", "space_group": "P6_3mc", "share_of_atoms": 0.393, "formation_energy_eV_per_atom": -2.928, "structure_is_from": "the Materials Project"}, {"formula": "Eu2O2Cl", "space_group": "P-3m1", "share_of_atoms": 0.357, "formation_energy_eV_per_atom": -3.177, "structure_is_by_analogy": true}, {"formula": "CdO", "space_group": "Fm-3m", "share_of_atoms": 0.214, "formation_energy_eV_per_atom": -1.257, "structure_is_from": "the Materials Project"}, {"formula": "Cd", "share_of_atoms": 0.036}], "energy_above_that_mixture_meV_per_atom": 133}, "notes_on_the_results": {"notes": ["DFT reaches this structure both by itself and after a learned potential has taken the relaxation's first steps. No distortion of lower symmetry was looked for, except any that an order of spins or orbitals brings, so the crystal may be unstable against one.", "The states at the Fermi level are averaged over about 0.1 eV. Its bands overlap so little that this average may be what gives it most of them, so they and the Sommerfeld coefficient are only rough.", "Through its 3 O and 5 Cl, Sr shares faces with 2 Sr, 1 Eu and 1 Cd, edges with 6 Eu and 3 Cd, and corners with 4 Sr and 4 Cd. Through its 3 O and 5 Cl, Eu shares faces with 1 Sr, 2 Eu and 1 Cd, edges with 6 Sr and 3 Cd, and corners with 4 Eu and 4 Cd. Through its 2 O and 4 Cl, Cd shares faces with 1 Sr and 1 Eu, edges with 3 Sr, 3 Eu and 2 Cd, and corners with 4 Sr and 4 Eu.", "The formation energy is relative to fcc Sr (ferromagnetic in r²SCAN, unlike the real metal; the moments lower that metal by about 8 meV per Sr atom), distorted bcc Eu (antiferromagnetic in r²SCAN), hcp Cd, O₂ molecules and Cl₂ molecules.", "The magnetic order is undecided, since the lowest states are too close to rank with confidence.", "It has no gap, as the valence and conduction bands overlap, by at least 0.09 eV. r²SCAN puts europium's filled 4f states too high, which often closes a gap, and then makes its magnetic order unreliable. In that functional the crystal's electrons nearly fill whole bands, so the real one may well be a semiconductor."]}, "run_times": {"relaxation_and_ground_state": ["The learned potential PET-OMat, first guess at the structure, which DFT may not use (7 atoms): 11 s on 4 vCPUs (AMD EPYC).", "r²SCAN single point, 6 runs (7 atoms, spin-polarised): from 9 s (60 k-points) to 14 s (160 k-points, light settings) on 4 vCPUs (AMD EPYC), summing to 70 s.", "r²SCAN single point, 7 runs (spin-polarised): from 6 s (14 atoms, 72 k-points, light settings) to 23 s (14 atoms, 320 k-points) on 16 vCPUs (AMD EPYC), summing to 76 s.", "r²SCAN relaxation, 2 runs (7 atoms, spin-polarised): 9 s (108 k-points, 5 steps) and 18 s (240 k-points, 7 steps) on 16 vCPUs (AMD EPYC).", "r²SCAN single point with band energies, 3 runs (7 atoms, 640 k-points, spin-polarised): from 16 s (bands at 11 k-points) to 23 s (bands at 451 k-points) on 16 vCPUs (AMD EPYC), summing to 58 s.", "Together these used 48 vCPU-minutes."]}}